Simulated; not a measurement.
{"material": "amorphous Al₀.₅Sn₀.₅O₁.₀₇N₀.₄₆ on Si", "family": "amorphous insulators on silicon, germanium and other cubic channels", "design": {"channel": "Si", "host": "Al", "guest": "Sn", "share": 0.5, "nitrogen": 0.3}, "what": "one cell of amorphous Al₀.₅Sn₀.₅O₁.₀₇N₀.₄₆", "formula": "Al24Sn24N22O51", "method": "Quenched from the melt with the learned potential PET-MAD, which also gave the vibrations, and relaxed with its cell in r²SCAN (our DFT code). The gap with vibrations is from one snapshot, so its difference from the gap at rest is noisy. A gap is at Γ. It passes over one filled level for every 20 anions, and up to as many empty ones that are spread over fewer than ten atoms. The optical permittivity is from r²SCAN in VASP.", "check_against_measurements": {"summary": "This method failed its check, against internal photoemission from one group on 12 channels and photoemission from seven groups on silicon. Between channels, a change in the insulator's conduction edge over the channel's valence edge was 0.68 eV off (root mean square), where 0.5 was allowed and predicting no change gives 0.70. A change of insulator was 0.69 eV off for electrons, against 0.64, and 0.87 for holes, against 0.92. Without silica, both were about twice as far off as predicting no change. Against internal photoemission, the conduction edges of insulators other than silica lay 0.5 eV too low on silicon, on average, and 0.5 eV too high on germanium. Barriers for holes were 0.7 eV too high on average, and Al₂O₃'s and HfO₂'s on silicon 0.9 to 2.3 eV too high. Nine of the alloy channels weren't compared, SiGe among them. The channel's gap, which the barrier for electrons subtracts, is unchecked, as are the density, the permittivity and the bonds.", "properties": {}}, "caveats": ["By our own rule, a cell is partly crystallised if its cations' strongest Bragg peak is over half a perfect crystal's. Glassy ones have 0.15 to 0.4 of it, and some lie between.", "The hybrid's gaps of these glasses can miss those of real films by about 2 eV either way. Silica's is 9.9 eV against a measured 8.9 (Afanas'ev and Stesmans, 2000)."], "quench_ps": 14.7, "partly_crystallised": false, "density_g_cm3": 4.932, "optical_permittivity_zz": 4.136, "gap_ev": {"r2scan": 1.343, "hse06": 2.23, "dielectric_dependent_pbe0": 2.892, "dielectric_dependent_pbe0_with_vibrations": 2.838}, "cations": {"Al": {"anions_around": 4.292, "median_bond_angstrom": 1.829}, "Sn": {"anions_around": 5.167, "median_bond_angstrom": 2.088}}, "largest_force_left_ev_angstrom": 0.05, "structure_from_learned_potential": {"lattice_angstrom": [[11.619, 0.0, 0.0], [0.0, 11.619, 0.0], [0.0, 0.0, 11.619]], "sites_fractional": [["O", 0.6142, 0.6716, 0.8905], ["Sn", 0.9298, 0.8179, 0.8791], ["O", 0.6292, 0.8621, 0.7473], ["Sn", 0.533, 0.1551, 0.8088], ["Sn", 0.5376, 0.5285, 0.9332], ["Al", 0.24, 0.1863, 0.9444], ["Al", 0.5027, 0.3983, 0.4672], ["O", 0.3694, 0.3053, 0.1262], ["O", 0.9838, 0.5878, 0.7136], ["N", 0.364, 0.7802, 0.9873], ["Sn", 0.4757, 0.7303, 0.1199], ["Al", 0.3998, 0.9347, 0.9856], ["Sn", 0.3482, 0.9864, 0.6311], ["Sn", 0.8099, 0.0444, 0.0083], ["O", 0.1326, 0.1484, 0.8433], ["O", 0.8244, 0.5604, 0.1542], ["Al", 0.598, 0.601, 0.5586], ["N", 0.6439, 0.694, 0.1978], ["Al", 0.6198, 0.7177, 0.7463], ["O", 0.0087, 0.3062, 0.7807], ["O", 0.2378, 0.6153, 0.6667], ["Al", 0.9712, 0.0676, 0.2981], ["Al", 0.2454, 0.4942, 0.565], ["O", 0.756, 0.8245, 0.4567], ["Al", 0.0766, 0.6819, 0.449], ["O", 0.5187, 0.4277, 0.7895], ["Al", 0.8831, 0.6015, 0.2988], ["Sn", 0.2074, 0.7145, 0.9753], ["N", 0.3259, 0.991, 0.4432], ["N", 0.2055, 0.084, 0.6288], ["O", 0.14, 0.57, 0.0418], ["O", 0.3696, 0.2184, 0.8539], ["Al", 0.7203, 0.9751, 0.4278], ["N", 0.494, 0.0665, 0.6594], ["O", 0.9176, 0.1142, 0.7097], ["O", 0.1102, 0.755, 0.8388], ["O", 0.3288, 0.8368, 0.7034], ["Al", 0.0042, 0.274, 0.1045], ["N", 0.9223, 0.6831, 0.9919], ["O", 0.2904, 0.2268, 0.3763], ["N", 0.3872, 0.7395, 0.2651], ["O", 0.2781, 0.0265, 0.987], ["Al", 0.6409, 0.9225, 0.8797], ["Al", 0.3574, 0.7093, 0.6329], ["Sn", 0.1525, 0.2383, 0.6918], ["Sn", 0.9017, 0.195, 0.5492], ["O", 0.9868, 0.9646, 0.1841], ["Sn", 0.2353, 0.214, 0.2137], ["O", 0.1193, 0.3489, 0.2145], ["O", 0.9279, 0.2038, 0.2234], ["O", 0.2775, 0.5104, 0.2411], ["O", 0.3242, 0.7261, 0.4858], ["Sn", 0.9141, 0.4357, 0.7187], ["O", 0.7195, 0.6596, 0.6383], ["Sn", 0.7848, 0.7308, 0.091], ["Al", 0.5754, 0.9907, 0.1936], ["Sn", 0.2872, 0.4592, 0.0722], ["N", 0.6441, 0.2329, 0.6965], ["N", 0.6296, 0.447, 0.5547], ["O", 0.6261, 0.9066, 0.3068], ["O", 0.5246, 0.4646, 0.323], ["O", 0.0197, 0.5565, 0.2398], ["O", 0.656, 0.3204, 0.2023], ["Sn", 0.8647, 0.7475, 0.5812], ["Al", 0.1043, 0.6784, 0.7064], ["O", 0.0579, 0.7517, 0.5826], ["O", 0.7311, 0.0441, 0.8411], ["O", 0.9864, 0.0722, 0.4537], ["N", 0.8748, 0.8577, 0.7171], ["O", 0.5904, 0.2472, 0.9532], ["O", 0.5106, 0.004, 0.9059], ["Sn", 0.3385, 0.3936, 0.816], ["O", 0.5006, 0.6612, 0.664], ["N", 0.3845, 0.4946, 0.4985], ["N", 0.6823, 0.0945, 0.1314], ["Sn", 0.1041, 0.9983, 0.0462], ["Al", 0.6453, 0.3857, 0.7064], ["O", 0.8905, 0.7527, 0.2369], ["O", 0.9477, 0.4073, 0.0435], ["Al", 0.6018, 0.1458, 0.5719], ["N", 0.9718, 0.9916, 0.9286], ["O", 0.7591, 0.0509, 0.5683], ["N", 0.2454, 0.3799, 0.674], ["O", 0.7632, 0.2568, 0.4196], ["O", 0.8175, 0.0393, 0.329], ["Al", 0.9785, 0.5548, 0.0795], ["Al", 0.8072, 0.0036, 0.7088], ["O", 0.6666, 0.456, 0.0291], ["Sn", 0.7584, 0.1897, 0.2632], ["Al", 0.6526, 0.7653, 0.3471], ["Al", 0.1384, 0.4812, 0.296], ["Al", 0.9781, 0.1572, 0.8464], ["N", 0.7542, 0.8727, 0.9861], ["N", 0.1183, 0.7887, 0.3405], ["N", 0.3585, 0.5303, 0.925], ["Sn", 0.1644, 0.1111, 0.4634], ["Al", 0.0282, 0.8192, 0.2173], ["O", 0.5028, 0.2491, 0.484], ["N", 0.8883, 0.2049, 0.9797], ["Sn", 0.6522, 0.505, 0.2063], ["N", 0.4569, 0.1025, 0.2139], ["N", 0.8738, 0.3678, 0.5678], ["O", 0.1322, 0.0888, 0.295], ["O", 0.5687, 0.6728, 0.4301], ["O", 0.1234, 0.8264, 0.0871], ["Al", 0.7596, 0.4056, 0.4699], ["Sn", 0.4033, 0.5964, 0.3616], ["O", 0.222, 0.3444, 0.9513], ["O", 0.9239, 0.6491, 0.4434], ["O", 0.7706, 0.5027, 0.3513], ["Sn", 0.7888, 0.3532, 0.9567], ["O", 0.4879, 0.5525, 0.1072], ["O", 0.5976, 0.0693, 0.4361], ["Sn", 0.2825, 0.839, 0.3624], ["Sn", 0.4369, 0.1222, 0.3863], ["Sn", 0.5346, 0.2261, 0.1125], ["O", 0.5092, 0.9009, 0.0945], ["O", 0.1445, 0.5358, 0.4452], ["O", 0.0765, 0.2532, 0.5339], ["N", 0.7646, 0.4349, 0.8068], ["N", 0.1335, 0.172, 0.0739]]}, "structure_after_r2scan": {"lattice_angstrom": [[11.333, 0.17, 0.06], [0.17, 11.809, 0.197], [0.06, 0.197, 11.63]], "sites_fractional": [["O", 0.6182, 0.6628, 0.894], ["Sn", 0.931, 0.8181, 0.8783], ["O", 0.6145, 0.8536, 0.7476], ["Sn", 0.5336, 0.1535, 0.7988], ["Sn", 0.5292, 0.5313, 0.9408], ["Al", 0.2376, 0.1861, 0.9447], ["Al", 0.5055, 0.4031, 0.4681], ["O", 0.379, 0.3112, 0.1212], ["O", 0.9797, 0.59, 0.7206], ["N", 0.3692, 0.7812, 0.9844], ["Sn", 0.477, 0.7373, 0.1233], ["Al", 0.4001, 0.9339, 0.982], ["Sn", 0.3565, 0.9798, 0.6308], ["Sn", 0.8015, 0.0423, 0.0058], ["O", 0.1334, 0.1467, 0.8434], ["O", 0.82, 0.5588, 0.1523], ["Al", 0.5988, 0.5997, 0.5629], ["N", 0.6449, 0.7018, 0.204], ["Al", 0.6175, 0.7116, 0.7505], ["O", 0.0056, 0.2994, 0.7687], ["O", 0.238, 0.6117, 0.6722], ["Al", 0.9784, 0.0657, 0.2967], ["Al", 0.2443, 0.4951, 0.57], ["O", 0.7535, 0.8224, 0.4567], ["Al", 0.0766, 0.683, 0.4476], ["O", 0.5131, 0.4275, 0.801], ["Al", 0.8832, 0.601, 0.2992], ["Sn", 0.2157, 0.7031, 0.9733], ["N", 0.3351, 0.9896, 0.4455], ["N", 0.2077, 0.0793, 0.631], ["O", 0.13, 0.5671, 0.0416], ["O", 0.371, 0.2205, 0.8549], ["Al", 0.7198, 0.9713, 0.4284], ["N", 0.4935, 0.0757, 0.6441], ["O", 0.9174, 0.1152, 0.6975], ["O", 0.1128, 0.7501, 0.8384], ["O", 0.3289, 0.8331, 0.7033], ["Al", 0.989, 0.2587, 0.0897], ["N", 0.9142, 0.6783, 0.9852], ["O", 0.2876, 0.2261, 0.3782], ["N", 0.3913, 0.749, 0.2713], ["O", 0.2782, 0.0277, 0.9873], ["Al", 0.6408, 0.9209, 0.8696], ["Al", 0.3546, 0.7072, 0.6346], ["Sn", 0.1665, 0.2349, 0.6908], ["Sn", 0.92, 0.2186, 0.5477], ["O", 0.9915, 0.9654, 0.1818], ["Sn", 0.2501, 0.2005, 0.2096], ["O", 0.1546, 0.357, 0.2099], ["O", 0.9246, 0.199, 0.2211], ["O", 0.2793, 0.5298, 0.2417], ["O", 0.317, 0.728, 0.4894], ["Sn", 0.9139, 0.4401, 0.7185], ["O", 0.7207, 0.6562, 0.6418], ["Sn", 0.7818, 0.7324, 0.0892], ["Al", 0.5621, 0.9949, 0.1998], ["Sn", 0.2666, 0.4493, 0.0837], ["N", 0.6477, 0.2348, 0.6919], ["N", 0.6313, 0.448, 0.558], ["O", 0.6093, 0.9122, 0.3205], ["O", 0.5253, 0.4712, 0.3248], ["O", 0.0167, 0.5423, 0.242], ["O", 0.6542, 0.3144, 0.2148], ["Sn", 0.8628, 0.7459, 0.5828], ["Al", 0.1014, 0.6767, 0.7092], ["O", 0.0548, 0.7479, 0.5814], ["O", 0.7303, 0.0396, 0.8305], ["O", 0.9898, 0.0904, 0.4519], ["N", 0.8729, 0.8563, 0.7148], ["O", 0.606, 0.2374, 0.9495], ["O", 0.5083, 0.004, 0.8973], ["Sn", 0.3319, 0.3994, 0.8258], ["O", 0.4988, 0.6543, 0.6703], ["N", 0.3849, 0.4985, 0.5014], ["N", 0.6781, 0.0929, 0.1409], ["Sn", 0.1041, 0.9967, 0.0407], ["Al", 0.6398, 0.3844, 0.7091], ["O", 0.8958, 0.7474, 0.2283], ["O", 0.9409, 0.3988, 0.0421], ["Al", 0.6152, 0.1511, 0.5651], ["N", 0.9697, 0.9902, 0.9237], ["O", 0.7409, 0.0366, 0.5681], ["N", 0.2452, 0.382, 0.6814], ["O", 0.7787, 0.2613, 0.4298], ["O", 0.8264, 0.0281, 0.3317], ["Al", 0.9695, 0.5454, 0.0772], ["Al", 0.812, 0.0038, 0.6995], ["O", 0.6553, 0.44, 0.0343], ["Sn", 0.7515, 0.1801, 0.2812], ["Al", 0.6443, 0.7691, 0.3507], ["Al", 0.1452, 0.4814, 0.3023], ["Al", 0.975, 0.1541, 0.8366], ["N", 0.7484, 0.8755, 0.9848], ["N", 0.1168, 0.7929, 0.3407], ["N", 0.3448, 0.5329, 0.9375], ["Sn", 0.1707, 0.1116, 0.4639], ["Al", 0.0312, 0.8187, 0.2121], ["O", 0.5078, 0.2565, 0.4811], ["N", 0.8834, 0.1984, 0.9716], ["Sn", 0.6523, 0.5057, 0.2063], ["N", 0.4405, 0.1126, 0.2168], ["N", 0.8925, 0.3889, 0.5602], ["O", 0.143, 0.0784, 0.2961], ["O", 0.5667, 0.6733, 0.4357], ["O", 0.1237, 0.8221, 0.0792], ["Al", 0.7648, 0.4114, 0.4717], ["Sn", 0.3995, 0.6012, 0.3626], ["O", 0.2166, 0.3414, 0.9533], ["O", 0.9221, 0.6506, 0.4418], ["O", 0.7692, 0.5058, 0.3513], ["Sn", 0.7746, 0.3415, 0.9507], ["O", 0.4961, 0.5643, 0.1111], ["O", 0.6196, 0.0985, 0.4079], ["Sn", 0.2815, 0.8456, 0.3658], ["Sn", 0.4401, 0.1291, 0.3942], ["Sn", 0.5423, 0.2293, 0.1117], ["O", 0.4996, 0.91, 0.1006], ["O", 0.1446, 0.5377, 0.4485], ["O", 0.0949, 0.2601, 0.53], ["N", 0.7599, 0.4332, 0.8045], ["N", 0.1323, 0.1692, 0.0762]]}, "run_times": ["r²SCAN and HSE06 on the channel's crystal in our DFT code (8 atoms): 26 s on 16 vCPUs (Intel Xeon).", "melt, quench and vibrations of the glass with PET-MAD, 6 runs (121 atoms): 2,800 to 3,407 s each on 4 vCPUs (AMD EPYC).", "r²SCAN relaxation of the glass in our DFT code, 6 runs (121 atoms): 227 to 427 s each on 16 vCPUs (AMD EPYC).", "levels of the glass in our DFT code, once with HSE06 and twice with dielectric-dependent PBE0, 6 runs (121 atoms): 263 to 874 s each on 16 vCPUs (AMD EPYC, Intel Xeon).", "melt and quench of the insulator on the channel with PET-MAD, 10 runs (238 atoms): 907 to 1,417 s each on 16 vCPUs (AMD EPYC).", "r²SCAN relaxation of the stack in our DFT code, 10 runs (238 atoms): 168 to 496 s each on 16 vCPUs (AMD EPYC, Intel Xeon)."]}